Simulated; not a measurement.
{"formula": "CdGa2SiO6", "space_group": "C2/c", "property": "effective masses", "method": {"name": "r²SCAN without spin–orbit coupling or phonons, as the bare bands' conductivity masses, averaged over each edge's carriers at 300 K", "program": "The DFT code and BoltzTraP2 26.3.1", "known_error": "We have no test on bands as narrow as its holes', whose masses depend strongly on the functional, and whose real carriers often hop as small polarons, while in our tests the electrons' masses of 12 semiconductors were 8% off HSE06's."}, "notes": ["A carrier's mass is the harmonic mean over directions.", "The distance to the next band is the least at one k-point, among the states within 0.1 eV of the edge.", "Coordinates of k are in the reciprocal axes of the conventional cell.", "The remaining notes are on the crystal's structure and ground state.", "The gap in r²SCAN is typically 20 to 30% too narrow, by our tests."], "structure": {"cell": {"a": 8.94, "b": 10.718, "c": 5.666, "beta": 115.23}, "sites": [["Cd", "4e", 0, 0.1066, 0.25], ["Ga", "8f", 0.1331, 0.4183, 0.1613], ["Si", "4e", 0, 0.8149, 0.25], ["O", "8f", 0.0945, 0.2559, 0.027], ["O", "8f", 0.1238, 0.4363, 0.4805], ["O", "8f", 0.1248, 0.0889, 0.692]], "relaxed_in": "r²SCAN", "starting_structure": "a calculated one from the Alexandria database"}, "values": {"electron_mass_mₑ": 0.36, "electron_masses_by_direction_mₑ": {"at 10° from the normal to the ab plane": 0.34, "along b": 0.36, "at 10° from a": 0.39}, "electron_density_of_states_mass_mₑ": 0.36, "effective_density_of_conduction_states_at_300_K_per_cm3": 5.4e+18, "conduction_bottom_at": "Γ", "distance_to_the_next_conduction_band_eV": 2.65, "hole_mass_mₑ": 15, "hole_masses_by_direction_mₑ": {"along c": 9.8, "normal to the bc plane": 13, "along b": 41}, "hole_density_of_states_mass_mₑ": 18, "effective_density_of_valence_states_at_300_K_per_cm3": 1.9e+21, "valence_top_at": "zone-boundary point k = (0, 1, 0)", "distance_to_the_next_valence_band_eV": 0.0}, "ground_state": {"method": "r²SCAN", "program": "dft", "energy_above_hull_meV_per_atom": 77, "magnetic_order": "none"}, "run_times": {"this_property": ["r²SCAN single point with band energies, 6 runs (20 atoms, 36 k-points): from 12 s (bands at 72 k-points) to 27 s (bands at 320 k-points) on 16 vCPUs (Intel Xeon), summing to 1.8 min.", "r²SCAN single point with band energies (20 atoms, 36 k-points, bands at 1 k-point): 15 s on 4 vCPUs (Intel Xeon).", "BoltzTraP2, band interpolation and Boltzmann transport (20 atoms, 5 bands, 554 irreducible k-points): 25 s on 4 vCPUs (Intel Xeon).", "Together these used 31 vCPU-minutes."]}}